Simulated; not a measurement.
{"formula": "Hf3NbC4", "space_group": "R-3m", "property": "surface energy and work function", "of": {"face": "(0 1 -1 2)", "termination": "half a plane of Hf, with 2 C at 0.69 Å beneath it as cut"}, "method": {"name": "r²SCAN on a slab", "program": "dft", "known_error": "In our r²SCAN tests, work functions were 0.2 eV too low on average and up to 0.7 (37 faces of 16 crystals), and five elements' mean surface energies within 21% of measurement; compounds' are untested."}, "notes": ["The surface stress is rough: in our test on one face of a metal, it went from 0.8 to 1.9 N/m with the mesh and the thickness.", "The cut leaves half of one plane on each side, and a face that ends in a whole plane can have very different values.", "The cut breaks 31.4 Hf–Hf (3.25 to 3.27 Å), 22.8 Hf–C (2.30 to 2.32 Å), 8.6 Hf–Nb (3.23 Å), 5.7 Nb–C (2.27 Å) and 5.7 Nb–Nb (3.25 Å) bonds per nm², for the two new faces together.", "The slab is bare and stoichiometric. A learned potential (PET-OMat) chose its cut and starting positions, from which r²SCAN relaxed it. A reconstruction may have been missed, and no other thickness was tried.", "The values leave out spin–orbit coupling."], "values": {"surface_energy_J_per_m2": 3.15, "work_function_eV": 2.54, "tensile_surface_stress_averaged_over_directions_N_per_m": 0.2, "outer_atoms_move_out_from_slab_middle_A": {"Hf": -0.14}}, "structure": {"cell": {"a": 3.251, "c": 31.869}, "sites": [["Hf", "3a", 0, 0, 0], ["Hf", "6c", 0, 0, 0.2491], ["Nb", "3b", 0, 0, 0.5], ["C", "6c", 0, 0, 0.1267], ["C", "6c", 0, 0, 0.3756]], "relaxed_in": "r²SCAN", "starting_structure": "a calculated one, made by putting other elements into a structure from the Materials Project or the Crystallography Open Database and relaxing it with the learned potential PET-OMat", "slab": {"atoms": 64, "thickness_A": 11.1, "surface_cell": {"a": 6.5, "b": 10.79, "gamma": 90.0}}}, "ground_state": {"method": "r²SCAN", "program": "dft", "energy_above_hull_meV_per_atom": 5, "magnetic_order": "none"}, "notes_on_the_results": {"notes": ["Another cut of this face gives 3.32 J/m²."]}, "run_times": {"this_property": ["The learned potential PET-OMat, first guess at the structure, which DFT may not use (8 atoms): 11 s on 4 vCPUs (Intel Xeon).", "The learned potential PET-OMat, screening and relaxations of candidate slabs, 3 runs (at most 112 atoms): from 17 s (1 face) to 2.0 min (14 faces) on 16 vCPUs, summing to 2.8 min.", "r²SCAN relaxation in a fixed cell (40 atoms, 36 k-points, cell with vacuum, 6 steps): 5 s on one H100 GPU.", "r²SCAN single point, 2 runs: 38 s (8 atoms, 2,465 k-points) and 48 s (40 atoms, 85 k-points, cell with vacuum) on 16 vCPUs (AMD EPYC).", "r²SCAN relaxation in a fixed cell, 3 runs (cell with vacuum): from 20 s (16 atoms, 84 k-points, 5 steps) to 69 s (64 atoms, 24 k-points, 6 steps) on 16 vCPUs (AMD EPYC), summing to 2.0 min.", "r²SCAN single point, 6 runs: from 13 s (16 atoms, 170 k-points, cell with vacuum) to 3.1 min (64 atoms, 54 k-points, cell with vacuum) on 16 vCPUs, summing to 6.9 min.", "Together these used 3.5 vCPU-hours and 5 s of an H100.", "These runs were for 4 cuts of its faces together."]}}